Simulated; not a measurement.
{"formula": "Ta5Mo", "space_group": "P2/m", "property": "plasma frequency and Fermi velocity", "method": {"name": "r²SCAN", "program": "The DFT code and BoltzTraP2 26.3.1", "known_error": "In our tests on 28 metals, its plasma frequencies missed the measured ones by 13% in the median and were mostly too high, most of all in the magnets Fe and FeSn, at 1.7 and 2.6 times the measured."}, "notes": ["The sums over the Fermi surface are at 300 K, without spin–orbit coupling. The plasma frequency is Drude's, unscreened. All electrons are taken to have one mean free path λ, which isn't calculated. Correlations that make electrons heavier are left out."], "caution": "Some of these results are doubtful; see the notes after them.", "values": {"plasma_frequency_eV": 5.92, "rms_fermi_velocity_1e5_m_per_s": 4.84, "resistivity_times_mean_free_path_1e-16_ohm_m2": 7.36, "lowest_plasma_frequency_eV": 5.86, "highest_plasma_frequency_eV": 6.03, "resistivity_times_mean_free_path_along_best_axis_1e-16_ohm_m2": 7.2, "resistivity_times_mean_free_path_along_worst_axis_1e-16_ohm_m2": 7.44}, "structure": {"cell": {"a": 2.868, "b": 4.604, "c": 7.996, "beta": 90.25}, "sites": [["Ta", "1a", 0, 0, 0], ["Ta", "2m", 0.3047, 0, 0.3375], ["Ta", "2n", 0.3222, 0.5, 0.8294], ["Mo", "1f", 0, 0.5, 0.5]], "relaxed_in": "r²SCAN", "starting_structure": "a calculated one from the Alexandria database"}, "ground_state": {"method": "r²SCAN", "program": "dft", "energy_above_hull_meV_per_atom": 38, "magnetic_order": "none"}, "notes_on_the_results": {"notes": ["The plasma frequency is 6.03 eV at 12° from a, 5.88 along b and 5.86 at 12° from the normal to the ab plane, with a root mean square of 5.92. On their own k-mesh, these sums have 1.01 states per eV and atom at the Fermi level.", "The resistivity times λ is 7.20 × 10⁻¹⁶ Ω m² at 3° from a and 7.44 across that direction, with a harmonic mean of 7.36.", "A check of the slopes at some points suggests that the interpolation makes the plasma frequency about 3% too low.", "The remaining notes are on the crystal's structure and ground state.", "Another structure of this formula, one from Alexandria in space group P4/mmm, lies 21 meV per atom below the crystal."]}, "run_times": {"this_property": ["r²SCAN single point with band energies (6 atoms, 420 k-points, bands at 198 k-points): 21 s on 4 vCPUs (Intel Xeon).", "r²SCAN single point with band energies, 14 runs (6 atoms, 420 k-points): from 9 s (bands at 320 k-points) to 32 s (bands at 1,985 k-points) on 16 vCPUs (Intel Xeon), summing to 4.1 min.", "BoltzTraP2, band interpolation and Boltzmann transport, 3 runs (6 atoms, 8 bands): from 8 s (198 irreducible k-points) to 14 s (1,388 irreducible k-points) on 4 vCPUs (Intel Xeon), summing to 32 s.", "BoltzTraP2, band interpolation and Boltzmann transport, 2 runs (6 atoms, 8 bands): 38 s (3,970 irreducible k-points) and 5.1 min (10,774 irreducible k-points) on 32 vCPUs.", "Together these used 4.2 vCPU-hours."]}}